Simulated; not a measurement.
{"reaction": "Zr(NMe2)3(NEt2) → ZrH(NMe2)3 + EtN=CHMe", "what": "β-Hydride elimination from NEt2 in (diethylamido)tris(dimethylamido)zirconium, in the gas", "ligands": {"NMe2": "dimethylamido", "NEt2": "diethylamido"}, "about": "Each species is calculated as one uncharged molecule in vacuum, in its lowest form found, whatever its form in a real solid, liquid or vapour. Molecules are chosen to fill series, and some have never been made.", "series": ["β-Hydride elimination from NEt2 in M(NMe2)3(NEt2), in the gas", "β-Hydride elimination from X in Zr(NMe2)3X, in the gas", "β-Hydride elimination from NEt2 in Zr(NEt2)Z3, in the gas"], "method": {"program": "The DFT code, in Gaussian basis sets, with all electrons and scalar relativity (X2C).", "structures": "Shapes, conformers and spins were searched with the learned potential OrbMol-v2. The lowest few of each spin were then relaxed in PBE0-D3(BJ), which also gave the harmonic vibrations. That used x2c-TZVPPall on C and H, and the energies' basis on other atoms.", "energies": "Single points on those structures, each with a search for lower electronic states, in x2c-TZVPPall (quadruple zeta from K on) with added diffuse functions, and with no counterpoise correction. Open shells are unrestricted, and so is a singlet where that lowers it. Each species has the spin that is lowest in ωB97M-V, which is the main method. ωB97M(2) is a double hybrid.", "CCSD(T)": "On restricted Hartree–Fock orbitals, in x2c-TZVPPall, plus MP2's change on going to x2c-QZVPPall with added diffuse functions. Hf to Hg instead have cc-pwCVTZ-PP and cc-pwCVQZ-PP, with core potentials. The valence is correlated, with any shells just under it, and the rest is frozen. It isn't extrapolated to a complete basis.", "thermal_terms": "An ideal gas at 1 bar, of rigid rotors with PBE0-D3(BJ)'s unscaled harmonic vibrations. The entropy of modes under about 100 cm⁻¹ is damped by Grimme's formula. Only one conformer counts, so entropies and free energies of floppy molecules are rough. All the methods share these terms, and the spin–orbit shift.", "charges_and_bond_orders": "Intrinsic charges and spin populations come from the DFT code's own form of intrinsic atomic orbitals, and bond orders are Wiberg–Mayer indices in similar orbitals.", "spin_orbit_coupling": "Its shift is that of self-consistent two-component PBE0, in a triple-zeta basis with spin–orbit core potentials on heavy atoms. A light degenerate radical has its first-order lowering instead, and a free F, Cl or Br atom has its hydride's shift plus that lowering (an atom's from the DFT code's built-in PBE atom)."}, "check_against_measurements": "This kind of step is unchecked, as the check had no such case. On 16 measured enthalpies of reductive elimination (of H2, CH4, SiH4 or a halogen, mostly from groups 13 and 14), ωB97M-V is off by a mean of 11 kJ/mol (3.7%), and passes the marks that were set beforehand.", "check_of_the_search": "Of 139 random reactions that were searched again, with 2.5 times the effort and other random starts, 0 of 263 species and 2 of 32 saddles came out over 4 kJ/mol lower. The largest fall in a barrier was 41 kJ/mol (13%). The reaction enthalpies moved by a mean of 0.1 kJ/mol (0.04%). That leaves out 1 whose repeat hadn't ended.", "products_less_reactants": {"enthalpy_at_298_K_kJ_per_mol": {"ωB97M-V": 169.5, "PBE0-D3(BJ)": 179.2, "r²SCAN-D4": 172.1, "ωB97M(2)": 172.4, "CCSD(T)": 173.1}, "agreement": "The 5 values agree on its sign. They span 10 kJ/mol, or 6% of ωB97M-V's.", "its_parts_kJ_per_mol": {"ωB97M-V electronic energy": 188.0, "spin–orbit shift": 0.0, "PBE0-D3(BJ) zero-point energy": -18.3, "heating to 298 K": -0.2}, "PBE0-D3(BJ)_entropy_at_298_K_J_per_mol_K": 183, "ωB97M-V_Gibbs_energy_at_1_bar_kJ_per_mol": {"298 K": 115, "500 K": 75, "700 K": 34}, "D3(BJ)_dispersion's_part_of_PBE0's_value_kJ_per_mol": 29.5}, "barrier": {"path": "One step, in the reactant's spin, in which a hydrogen moves from the ligand's β carbon to the centre, through a four-membered ring. No other mechanism was searched, and one may be faster.", "search": "It's the lowest found in 48 tries with the learned potential OrbMol-v2, refined in PBE0-D3(BJ). It was followed downhill to both sides in PBE0-D3(BJ) too.", "check_against_measurements": "This reaction counts as unchecked, as the check had too few cases like it. A check on 9 measured activation energies (of β-hydride elimination from alkyls of B, Al and Ga, and of the decay of SiH4, Si2H6 and GeH4) missed its marks, as only 5 gave a saddle in PBE0. With ωB97M-V added for such saddles, 9 of the same cases give one, and ωB97M-V is off by a mean of 10 kJ/mol (6.3%), and most on Si2H6, whose saddle lies under its products. Its changes between like molecules are 83% off, and too few are clear for a verdict.", "notes": ["In enthalpy the saddle lies below the separate products, so parting those takes more than this barrier."], "from_the_separate_reactants_to_the_saddle_without_tunnelling": {"enthalpy_at_298_K_kJ_per_mol": {"ωB97M-V": 147.8, "PBE0-D3(BJ)": 158.1, "r²SCAN-D4": 151.2, "ωB97M(2)": 152.5, "CCSD(T)": 152.6}, "agreement": "The 5 values agree on its sign. They span 10 kJ/mol, or 7% of ωB97M-V's.", "its_parts_kJ_per_mol": {"ωB97M-V electronic energy": 164.1, "spin–orbit shift": 0.0, "PBE0-D3(BJ) zero-point energy": -14.6, "heating to 298 K": -1.7}, "PBE0-D3(BJ)_entropy_at_298_K_J_per_mol_K": -16, "ωB97M-V_Gibbs_energy_at_1_bar_kJ_per_mol": {"298 K": 152, "500 K": 154, "700 K": 156}, "D3(BJ)_dispersion's_part_of_PBE0's_value_kJ_per_mol": -3.4}, "saddle_in_PBE0-D3(BJ)": {"imaginary_wavenumber_cm⁻¹": 208, "breaking": [{"bond": "C–H", "length_Å": 2.227, "order": 0.1}, {"bond": "Zr–N", "length_Å": 2.403, "order": 0.33}], "forming": [{"bond": "Zr–H", "length_Å": 1.951, "order": 0.64}], "moving_hydrogen's_intrinsic_charge_e": -0.37, "centre's_intrinsic_charge_e": 1.29, "atoms_Å": "Zr 0.000 0.000 0.000; C -0.446 -1.454 2.600; N -0.733 -1.506 1.189; C -1.563 -2.627 0.843; H -1.361 -1.370 3.208; H 0.174 -0.585 2.845; H 0.089 -2.352 2.943; H -1.104 -3.581 1.143; H -1.729 -2.654 -0.235; H -2.547 -2.581 1.338; C 0.787 -2.112 -1.879; N -0.114 -0.985 -1.803; C -0.859 -0.836 -3.020; H 0.247 -3.057 -2.046; H 1.515 -2.002 -2.697; H 1.357 -2.231 -0.951; H -1.478 -1.723 -3.231; H -1.513 0.032 -2.957; H -0.195 -0.705 -3.890; C 2.616 1.153 -0.759; N 2.021 0.291 0.225; C 2.985 -0.348 1.073; H 3.357 0.626 -1.378; H 3.123 2.022 -0.309; H 1.853 1.546 -1.446; H 2.491 -1.009 1.790; H 3.580 0.378 1.649; H 3.698 -0.958 0.498; C 1.312 2.774 2.609; C 0.350 2.890 1.448; N -0.621 1.800 1.466; C -1.768 2.048 0.949; C -2.931 1.128 1.042; H 1.854 1.830 2.554; H 0.780 2.813 3.560; H 2.037 3.589 2.586; H -0.173 3.853 1.472; H 0.907 2.859 0.504; H -1.985 3.051 0.565; H -1.136 1.217 -1.018; H -3.470 1.093 0.097; H -2.629 0.123 1.337; H -3.612 1.530 1.801"}}, "rates": {"method": "Transition-state theory for this one path, with no tunnelling or recrossing. It's capped where the step or its reverse would outrun the collisions of hard spheres 5 Å across. It's the forward rate alone, in the high-pressure limit, so a small molecule at a reactor's pressure can be far slower, and a surface far faster. The rates aren't checked against measurements, and an error of 10 kJ/mol changes one 8-fold at 300 °C. The methods share their entropies, whose error can be tenfold too, and isn't in the spread.", "200 °C": {"log10_of_the_rate_per_s": {"ωB97M-V": -4.0, "PBE0-D3(BJ)": -5.2, "r²SCAN-D4": -4.4, "ωB97M(2)": -4.5, "CCSD(T)": -4.5}, "spread_across_methods_in_powers_of_ten": 1.1, "in_ωB97M-V": {"set_by": "the saddle", "ΔH_kJ_per_mol": 148, "log10_of_the_prefactor_of_exp(−ΔH/RT)_per_s": 12.3}}, "300 °C": {"log10_of_the_rate_per_s": {"ωB97M-V": -1.0, "PBE0-D3(BJ)": -2.0, "r²SCAN-D4": -1.4, "ωB97M(2)": -1.5, "CCSD(T)": -1.5}, "spread_across_methods_in_powers_of_ten": 0.9, "in_ωB97M-V": {"set_by": "the saddle", "ΔH_kJ_per_mol": 148, "log10_of_the_prefactor_of_exp(−ΔH/RT)_per_s": 12.4}}, "400 °C": {"log10_of_the_rate_per_s": {"ωB97M-V": 1.1, "PBE0-D3(BJ)": 0.3, "r²SCAN-D4": 0.8, "ωB97M(2)": 0.7, "CCSD(T)": 0.7}, "spread_across_methods_in_powers_of_ten": 0.8, "in_ωB97M-V": {"set_by": "the saddle", "ΔH_kJ_per_mol": 148, "log10_of_the_prefactor_of_exp(−ΔH/RT)_per_s": 12.5}}}, "species": [{"species": "Zr(NMe2)3(NEt2)", "name": "(diethylamido)tris(dimethylamido)zirconium", "formula": "C10H28N4Zr", "spin": "singlet", "starts_relaxed": {"by the learned potential": 48, "by DFT, until clearly higher": 2}, "in_PBE0-D3(BJ)": {"bonds_to_the_centre": [{"ligand": "NMe2", "count": 3, "distances_Å": {"Zr–N": 2.058}, "bond_order": 0.92, "relaxed_force_constant_N_per_m": 265, "ligand's_intrinsic_charge_e": -0.36}, {"ligand": "NEt2", "count": 1, "distances_Å": {"Zr–N": 2.051}, "bond_order": 0.94, "relaxed_force_constant_N_per_m": 272, "ligand's_intrinsic_charge_e": -0.33}], "angles_degrees": {"N–Zr–N": [107, 109, 110, 111]}, "centre's_charge_e": {"intrinsic": 1.37, "Bader": 2.39}, "dipole_moment_D": 0.3, "highest_filled_level_eV": -5.62, "orbital_gap_eV": 5.35, "zero_point_energy_kJ_per_mol": 1001.7, "entropy_at_298_K_J_per_mol_K": 673, "strongest_harmonic_infrared_bands_[cm⁻¹,km/mol]": [[984, 365], [1286, 149], [2957, 572], [2962, 336], [2992, 218]], "atoms_Å": "Zr 0.000 0.000 0.000; C -1.055 -1.334 2.521; N -0.850 -1.513 1.107; C -1.321 -2.791 0.648; H -2.117 -1.420 2.801; H -0.716 -0.344 2.845; H -0.503 -2.078 3.115; H -0.809 -3.624 1.153; H -1.156 -2.903 -0.426; H -2.400 -2.921 0.829; C 0.539 -1.493 -2.505; N -0.215 -0.370 -2.004; C -0.942 0.312 -3.039; H -0.109 -2.264 -2.947; H 1.265 -1.193 -3.275; H 1.109 -1.973 -1.700; H -1.668 -0.349 -3.534; H -1.492 1.161 -2.627; H -0.273 0.698 -3.822; C 2.951 0.605 -0.461; N 1.998 0.051 0.466; C 2.629 -0.445 1.659; H 3.711 -0.133 -0.760; H 3.486 1.467 -0.034; H 2.454 0.950 -1.374; H 1.890 -0.874 2.340; H 3.162 0.351 2.201; H 3.366 -1.231 1.436; C 0.946 3.308 0.985; C -0.551 3.078 0.979; N -0.908 1.778 0.473; C -2.324 1.622 0.202; C -3.232 1.682 1.423; H 1.353 3.238 -0.026; H 1.455 2.563 1.599; H 1.180 4.298 1.380; H -0.936 3.229 1.998; H -1.032 3.853 0.360; H -2.653 2.374 -0.533; H -2.488 0.648 -0.292; H -4.271 1.507 1.138; H -2.943 0.923 2.152; H -3.180 2.657 1.908"}}, {"species": "ZrH(NMe2)3", "name": "tris(dimethylamido)hydridozirconium", "formula": "C6H19N3Zr", "spin": "singlet", "starts_relaxed": {"by the learned potential": 32, "by DFT, until clearly higher": 1}, "in_PBE0-D3(BJ)": {"bonds_to_the_centre": [{"ligand": "H", "count": 1, "distances_Å": {"Zr–H": 1.895}, "bond_order": 0.79, "relaxed_force_constant_N_per_m": 138, "ligand's_intrinsic_charge_e": -0.39}, {"ligand": "NMe2", "count": 3, "distances_Å": {"Zr–N": 2.027}, "bond_order": 1.02, "relaxed_force_constant_N_per_m": 295, "ligand's_intrinsic_charge_e": -0.29}], "angles_degrees": {"H–Zr–N": [106], "N–Zr–N": [112]}, "centre's_charge_e": {"intrinsic": 1.26, "Bader": 2.29}, "dipole_moment_D": 2.25, "highest_filled_level_eV": -6.14, "orbital_gap_eV": 5.85, "zero_point_energy_kJ_per_mol": 655.4, "entropy_at_298_K_J_per_mol_K": 526, "strongest_harmonic_infrared_bands_[cm⁻¹,km/mol]": [[569, 270], [977, 373], [1570, 390], [2975, 400], [3013, 220]], "atoms_Å": "Zr 0.000 0.000 0.000; H -0.863 1.528 0.715; C 2.307 0.730 -2.099; N 0.935 0.617 -1.690; C 0.005 1.064 -2.700; H 2.513 0.130 -2.997; H 2.577 1.770 -2.335; H 2.974 0.381 -1.309; H 0.076 0.467 -3.621; H -1.031 0.986 -2.342; H 0.164 2.116 -2.969; C 1.421 -1.821 2.222; N 1.306 -0.637 1.416; C 2.342 0.332 1.683; H 1.364 -1.590 3.295; H 2.378 -2.335 2.051; H 0.622 -2.526 1.987; H 2.207 1.232 1.068; H 3.345 -0.063 1.465; H 2.333 0.666 2.729; C -1.991 -1.968 -1.564; N -1.457 -1.359 -0.378; C -2.120 -1.797 0.829; H -3.058 -1.741 -1.695; H -1.894 -3.063 -1.536; H -1.461 -1.614 -2.451; H -1.702 -1.291 1.711; H -3.193 -1.565 0.816; H -2.011 -2.878 0.992"}}, {"species": "EtN=CHMe", "name": "N-ethylethanimine", "formula": "C4H9N", "smiles": "CC=NCC", "spin": "singlet"}], "run_times": ["search over shapes, conformers and spins, with the learned potential OrbMol-v2, 3 runs (14 to 43 atoms): 39 to 673 s each on 4 vCPUs (AMD EPYC).", "PBE0-D3(BJ) relaxations and vibrations, in the DFT code, 2 runs (29 to 43 atoms): 137 to 1,379 s each on 16 vCPUs (AMD EPYC).", "single points in four functionals, with PBE0's charges and bond orders, in the DFT code, 3 runs (29 to 43 atoms): 167 to 417 s each on 16 vCPUs (AMD EPYC).", "PBE0-D3(BJ) relaxations and vibrations, in the DFT code (14 atoms): 23 s on 4 vCPUs (AMD EPYC).", "single points in four functionals, with PBE0's charges and bond orders, in the DFT code (14 atoms): 47 s on 4 vCPUs (AMD EPYC).", "PBE0 single points without and with spin–orbit coupling, in the DFT code, 2 runs (43 atoms): 47 to 51 s each on 16 vCPUs (AMD EPYC).", "CCSD(T) in a triple-zeta basis, and MP2 in a quadruple-zeta one, in the DFT code, 3 runs (29 to 43 atoms): 46 to 196 s each on one H200.", "PBE0 single points without and with spin–orbit coupling, in the DFT code (29 atoms): 17 s on 8 vCPUs (AMD EPYC).", "PBE0 single points without and with spin–orbit coupling, in the DFT code (14 atoms): 5 s on 4 vCPUs (AMD EPYC).", "CCSD(T) in a triple-zeta basis, and MP2 in a quadruple-zeta one, in the DFT code (14 atoms): 19 s on 16 vCPUs (AMD EPYC).", "search for the saddle point, with the learned potential OrbMol-v2 (43 atoms): 2,125 s on 4 vCPUs (AMD EPYC).", "PBE0-D3(BJ) saddle search and vibrations, in the DFT code (43 atoms): 1,914 s on 16 vCPUs (AMD EPYC)."]}